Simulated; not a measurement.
{"film": "amorphous Ga₂O₃", "defect": "one F in place of an O", "series": "F atoms in place of O in amorphous Ga₂O₃, from site to site", "method": "Plane-wave PAW DFT in our DFT code, at the one k-point (¼, ¼, ¼) and at the film's own fixed lattice. r²SCAN found the structures, with the middle of a smooth cutoff at 330 eV in the searches and then at 540 eV. HSE06, DD-PBE0 and HISS are single points at those structures, at 510 eV. DD-PBE0 has 1/ε∞ = 0.307 of exact exchange, by the film's calculated ε∞, and HISS is a double range-separated hybrid. An even number of electrons was relaxed without spin, and then tested for a lower magnetic state in r²SCAN, but not in the hybrids. \"HSE06, relaxed\" is no single point, but has each structure converged again in HSE06. At each charge DFT relaxed starting structures about the site. Where a first round of those gave a form of the wanted sort, with an even number of electrons, a learned potential proposed more. The lowest form of that sort was taken, which needn't be the lowest in the cell. Where hops were searched, it then settled, step by step, into any lower minimum that it reaches with its charge kept, either over less than 0.2 eV or, if that minimum is no hop away, by a way no higher than its lowest hop. The film wasn't annealed about it. At +1 it's the ion F⁻ at the chosen O's site, or within 2.5 Å of it. At −1, r²SCAN searched for a form that traps two further electrons on metals, of which one lies within 4.2 Å of that site or of the ion. Where there is none, or the level (+1/−1) lies over the conduction edge, it's a shallow donor as far as this search shows, and any such trap is at most metastable. Its starts had the ion at or beside its site, so that form and level are for an ion that has had no time to diffuse away. Parting into a neutral vacancy and a distant ion is often lower, and is estimated apart, where both were calculated. That adds the vacancy's formation energy to that of the added ion that is its cell's lowest in r²SCAN, with no interaction or barrier. Charge 0 wasn't searched, since all three traps of one electron that we tested gave it to the band in a larger cell. A formation energy has the Fermi level at the same method's conduction edge, counts F from ½F₂ and O from ½O₂ at rest, and has Kumagai and Oba's correction for a charge's images. A level (q/q′) is the Fermi level at which those charges' lowest forms tie. Unless they say otherwise, levels are counted from the same method's conduction edge in the perfect cell, with its atoms at rest, so a positive one is in the band. The valence edge is that cell's highest filled level, and a level under it means that the holes would rather be in the band. Two charges' forms may lie at different places, and what is calculated from both then includes the energy of that move. The edges are from a 2×2×2 mesh through Γ. Electrons that spread over more than a quarter of the atoms are the band's, and give no value. Atoms' charges and spins, lengths and harmonic wavenumbers are r²SCAN's, the last with all but the defect's own atoms held. A free energy adds the ideal gases, those atoms' modes and an O₂'s spin states, less the chosen O's three modes for each O of the film that those atoms include or replace, and no other change in the film's vibrations or edges. To see whether the glass itself had relaxed, each of r²SCAN's forms was undone and relaxed, which can miss a gain. A form one hop away wasn't, and may include one. It's the end of a hop that was recorded, and others may end lower. In, Ga and Zn count as bonded to O, F or N within 2.65, 2.35 and 2.5 Å, and to Cl within 0.35 more. Two anions are bonded within 2.1 Å, or 2.3 with Cl. A metal's count of O leaves out an added O₂. Its bond to O is broken or made if it passes that length by 0.15 Å on both sides. Coordinates are in Å from the middle of the defect's anions, or from the O that has most of a lone hole, as are a form's distances to the chosen site and to other forms. The film's change leaves out any atom that is added or taken out, with its bonds.", "film's_making": "The film is modelled by 8 cubic, periodic and stoichiometric cells of 180 atoms, with no surface and no hydrogen of their own. A learned potential cooled each from a melt, at 10 K/ps from 1,900 to 700 K, at no pressure. r²SCAN relaxed the cells to zero pressure, though a cube keeps a shear stress of about 1 GPa, and aged them: it put a vacancy (neutral, and +2) or a proton at each O, or a hydride beside each metal atom, relaxed, undid that and relaxed again, and kept any form that was over 0.04 eV lower with no O–O or metal–metal bond. A wider search can still find lower ones. A sputtered or ALD film isn't made so, and its structure may differ.", "known_errors": "At 30 sites of ten such defects in three compositions, r²SCAN's search was repeated with up to twice the starts and other random shakes. Of their 55 forms, 51 kept their energy within 0.05 eV. The other four differed by 0.3 to 0.5 eV (20 to 35% of r²SCAN's mean gap), two each way, so a search can miss a lower form. The two that fell were among the five traps beside F or Cl, so the level (+1/−1) may well be too high, there by 0.15 eV. In cells four times as large, relaxed again in r²SCAN at the lower cutoff and with no new search, 55 formation energies moved by 0.13 eV, and 39 levels by 0.12 (root mean squares; both about 9% of that gap). Those of charged added O, of two holes and of two trapped electrons moved by up to 0.5. At the same structures, 16 r²SCAN levels differed in VASP by 0.04 eV, and 47 formation energies by 0.08 (root mean squares; 3 and 6% of that gap). From each method's conduction edge, 27 two-electron levels of added O, and of N, F or Cl in an O's place, lay on average 0.60 eV higher in r²SCAN than in the RPA with G₀W₀'s edge, and 0.42 higher in HSE06 (20 and 14% of G₀W₀'s gap). DD-PBE0's and HISS's differed from the RPA's by 2 and 4% of it (root mean squares).", "lab_check": "No energy or level of this defect in an amorphous film was compared with a measurement, so those and their trends with composition are unchecked. In crystals, the enthalpies of making ZnF₂ and GaF₃ from their metals' oxides and F₂, with O₂ given off, were compared with measured ones, at 298 K and with r²SCAN's harmonic modes. HSE06's were 2.5% off (0.05 eV for each F; a root mean square), within our bar of 0.2 eV, r²SCAN's and DD-PBE0's 3%, and HISS's 6%. In crystalline In₂O₃ and ZnO, r²SCAN's search found no form that traps further electrons. That agrees with measured films of In₂O₃ and (Mg,Zn)O, in which F is a shallow donor, though most of their F gives no carrier. HSE06's gap of amorphous InGaZnO₄ is 21% under measured ones, and DD-PBE0's and HISS's are 8 to 9% over.", "cell": {"atoms": "Ga72 O108", "side_Å": 12.82, "film's_density_g/cm³": 5.26}, "site": "cell 4, site 93 (Ga4), an O that was chosen at random, apart from its cell's others", "that_O_in_the_perfect_film": {"its_metals_(and_how_many_O_each_has)": "Ga at 1.86 Å (4 O), Ga at 1.94 Å (5 O), Ga at 2.05 Å (5 O), Ga at 2.08 Å (6 O)", "Bader_charge_e": -1.33, "electron's_potential_energy_over_the_mean_at_O_eV": -0.29, "atoms_within_3.5_Å_of_it_xyz": "O 0.00 0.00 0.00; Ga 0.81 1.53 0.67; Ga 0.74 -1.55 0.91; Ga -1.79 0.89 -0.45; Ga 0.20 -0.84 -1.89; O 1.53 -1.75 -0.84; O -0.91 2.25 0.68; O -1.47 0.01 -2.10; O -0.79 -1.19 2.27; O 1.14 0.87 -2.38; O 1.27 1.08 2.41; O -3.01 -0.11 0.48; O -0.97 -2.62 -1.74; O 2.05 2.60 0.02; Ga -2.50 -0.43 2.24; O 2.28 -1.59 1.94; O 0.00 -3.25 0.99"}, "cell's_gap_eV": {"r²SCAN": 2.46, "HSE06": 3.62, "DD-PBE0": 4.93, "HISS": 4.68, "HSE06, relaxed": 3.64}, "calculated_static_permittivity_in_the_correction": 11.1, "charges": [{"charge": "+1", "starting_structures": "22, of which 1 went to another place or bonding", "it_is": "a fluoride ion", "its_anions": [{"atom": "F", "its_metals_(and_how_many_O_each_has)": "Ga at 1.89 Å (3 O), Ga at 2.07 Å (4 O), Ga at 2.34 Å (5 O)", "Bader_charge_e": -0.8}], "from_the_chosen_site_Å": 0.24, "film's_change": {"furthest_move": "Ga by 0.24 Å"}, "atoms_within_3.5_Å_xyz": "F 0.00 0.00 0.00; Ga 0.67 1.62 0.69; Ga 0.64 -1.79 0.83; Ga -0.01 -1.01 -2.11; Ga -2.10 0.93 -0.57; O 1.24 -1.83 -0.95; O -1.10 2.14 0.56; O -0.92 -1.33 2.00; O -1.63 -0.09 -2.07; O 0.92 0.70 -2.50; O 1.11 1.00 2.34; O 1.90 2.52 -0.16; O -3.17 -0.16 0.38; O 2.16 -1.69 1.84; Ga -2.64 -0.53 2.11", "its_own_atoms'_wavenumbers_cm⁻¹": [484, 283, 252], "formation_energy_eV": {"r²SCAN": 0.17, "HSE06": 0.44, "DD-PBE0": 0.95, "HISS": 0.79, "HSE06, relaxed": 0.47}, "of_which_the_images'_correction_in_r²SCAN_eV": 0.14, "to_add_for_a_free_energy_eV": {"against": "1 bar of F₂ and 0.2 bar of O₂", "100 °C": -0.06, "250 °C": -0.09, "400 °C": -0.12}}, {"charge": "−1", "starting_structures": "49, of which 13 shared their charge with a band, or had no bond to hold it", "it_is": "a fluoride ion, with two electrons trapped near it", "its_anions": [{"atom": "F", "its_metals_(and_how_many_O_each_has)": "Ga at 2.00 Å (4 O), Ga at 2.02 Å (3 O)", "Bader_charge_e": -0.82}], "trapped_electrons": {"of_the_highest_filled_level": "Ga with 3 O has 25% (and gains 0.71 e), Ga with 4 O has 14% (and gains 0.42 e)", "closest_of_those_metals": "Ga–Ga at 2.50 Å, against 3.08 in the perfect film"}, "from_the_chosen_site_Å": 3.12, "film's_change": {"furthest_move": "O by 1.63 Å", "move_over_0.5_Å": "2 O", "bonds_made": "1 Ga–O"}, "atoms_within_3.5_Å_xyz": "F 0.00 0.00 0.00; Ga 1.98 -0.28 -0.07; Ga -1.90 -0.46 0.53; O 1.68 -0.24 -1.93; O -2.23 1.34 0.03; O 2.24 1.06 1.13; O 1.82 -2.09 0.25; O -1.38 -0.50 2.36; Ga -1.20 2.23 -1.20; Ga 0.25 -1.15 -2.72; O -1.55 -0.73 -2.47; O 0.40 2.31 -2.19", "its_own_atoms'_wavenumbers_cm⁻¹": [406, 203, 178], "trapped_electrons'_Kohn–Sham_level_from_the_conduction_edge_eV": {"r²SCAN": -1.08, "HSE06": -1.79, "DD-PBE0": -2.92, "HISS": -2.42, "HSE06, relaxed": -1.78}, "formation_energy_eV": {"r²SCAN": 0.53, "HSE06": 0.42, "DD-PBE0": 0.0, "HISS": 0.4, "HSE06, relaxed": 0.39}, "of_which_the_images'_correction_in_r²SCAN_eV": 0.11, "to_add_for_a_free_energy_eV": {"against": "1 bar of F₂ and 0.2 bar of O₂", "100 °C": -0.09}}], "between_the_charges'_forms_in_r²SCAN_Å": {"+1 and −1": 2.9}, "levels_from_the_conduction_edge_eV": {"(+1/−1)": {"r²SCAN": 0.18, "HSE06": -0.01, "DD-PBE0": -0.47, "HISS": -0.2, "HSE06, relaxed": -0.04}}, "stablest_of_these_charges_at_the_conduction_edge,_before_any_hop": {"r²SCAN": "+1", "HSE06": "−1", "DD-PBE0": "−1", "HISS": "−1", "HSE06, relaxed": "−1"}, "those_methods_agree_on_it": false, "formation_energy_of_this_site's_bare_vacancy,_before_any_settling_elsewhere,_by_charge_eV": {"+2": {"r²SCAN": 4.65, "HSE06": 4.87, "DD-PBE0": 5.92, "HISS": 5.68, "HSE06, relaxed": 4.92}, "0": {"r²SCAN": 3.83, "HSE06": 3.66, "DD-PBE0": 3.78, "HISS": 4.06, "HSE06, relaxed": 3.66}}, "energy_of_filling_it_from_½F₂,_with_electrons_at_the_conduction_edge_eV": {"from charge 0 to +1": {"r²SCAN": -3.65, "HSE06": -3.21, "DD-PBE0": -2.83, "HISS": -3.27, "HSE06, relaxed": -3.19}, "from charge +2 to +1": {"r²SCAN": -4.47, "HSE06": -4.43, "DD-PBE0": -4.97, "HISS": -4.89, "HSE06, relaxed": -4.45}}, "if_it_parts_into_that_vacancy_and_a_distant_ion": {"added_ions_compared_in_this_cell": 2, "formation_energy_of_the_lowest_at_−1_eV": {"r²SCAN": -4.1, "HSE06": -4.12, "DD-PBE0": -4.74, "HISS": -4.8, "HSE06, relaxed": -4.13}, "its_sum_with_the_neutral_vacancy's_eV": {"r²SCAN": -0.27, "HSE06": -0.46, "DD-PBE0": -0.96, "HISS": -0.74, "HSE06, relaxed": -0.48}, "that_sum_over_the_searched_form_at_−1_eV": {"r²SCAN": -0.8, "HSE06": -0.88, "DD-PBE0": -0.96, "HISS": -1.14, "HSE06, relaxed": -0.87}, "level_(+1/−1)_with_that_sum,_from_the_conduction_edge_eV": {"r²SCAN": -0.22, "HSE06": -0.45, "DD-PBE0": -0.95, "HISS": -0.77, "HSE06, relaxed": -0.47}}, "notes": ["At charge −1 the ion lies 3.1 Å from its site, so that form may be better seen as an added ion near a neutral vacancy.", "At charge +1, r²SCAN's search also reached a form that is 0.27 eV lower, but isn't counted, as it has another place or bonding.", "In r²SCAN it's a shallow donor here, unless the ion can leave its site behind, and this form at −1 is at most metastable."], "note_on_the_runs": "A run of rough relaxations has up to four, with the time of all and the steps of the longest.", "run_times": ["rough r²SCAN relaxations of a search, in our DFT code, 29 runs (180 atoms): 92 to 3,615 s each on 4 vCPUs (AMD EPYC, Intel Xeon).", "relaxations with a learned potential, and not DFT (180 atoms): 6 s on one shared H100.", "r²SCAN relaxation and single point, in our DFT code, 2 runs (180 atoms): 176 to 555 s each on 8 vCPUs (AMD EPYC, Intel Xeon).", "single points in HSE06, DD-PBE0, HISS, with the search for lower states, in our DFT code, 2 runs (180 atoms): 37 to 49 s each on one H100.", "HSE06 relaxation and single point, in our DFT code, 2 runs (180 atoms): 22 to 31 s each on one H100.", "r²SCAN force constants by finite differences, in our DFT code, 3 runs (180 atoms): 176 to 315 s each on 8 vCPUs (AMD EPYC, Intel Xeon).", "the molecule F₂ in each method, with its modes, in our DFT code (2 atoms): 117 s on 8 vCPUs (AMD EPYC).", "the molecule O₂ in each method, in our DFT code (2 atoms): 46 s on one H200.", "rough r²SCAN relaxations of a search, in our DFT code (180 atoms): 8 s on one H200.", "r²SCAN relaxation and single point, in our DFT code (180 atoms): 11 s on one H200.", "single points in HSE06, DD-PBE0, HISS, with the search for lower states, in our DFT code (180 atoms): 58 s on one H200.", "HSE06 relaxation and single point, in our DFT code (180 atoms): 18 s on one H200.", "single points in r²SCAN, HSE06, DD-PBE0, HISS, with the search for lower states, in our DFT code (180 atoms): 122 s on one H200.", "single points in HSE06, with the search for lower states, in our DFT code (180 atoms): 39 s on one H200."]}